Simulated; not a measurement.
{"material": "amorphous Ti₀.₆Nd₀.₄O₁.₈ on InGaP₂", "family": "amorphous insulators on silicon, germanium and other cubic channels", "design": {"channel": "InGaP2", "host": "Ti", "guest": "Nd", "share": 0.4, "nitrogen": 0}, "what": "one periodic stack of amorphous Ti₀.₆Nd₀.₄O₁.₈ and InGaP₂(001), with two interfaces", "formula": "Ga24In24Nd18Ti27O93P40", "method": "A stack is periodic, with two abrupt interfaces on InGaP₂(001), and has no native oxide, interlayer, hydrogen or fixed charge. Both of the channel's faces end in Ga and In. The insulator has just enough extra anions to take the electrons of the faces' cut bonds. The channel is an unstrained, ordered cell of eight atoms, and not a random alloy. The insulator was melted and quenched between the faces by the learned potential PET-MAD, with every mass set to 25 u, under restraints that keep the channel whole, its back bonds free of anions, the anions apart and the film unpolarised. Then r²SCAN relaxed it for up to about eight steps at one k-point, with the channel's inner planes held, and lined up the two sides by the potentials at their atoms. The insulator's edges are medians over 6 cells of the glass alone, which PET-MAD quenched and r²SCAN relaxed. They are from PBE0 with 1/ε∞ of exact exchange, in one snapshot of PET-MAD's zero-point and 300 K vibrations. The channel's edges are HSE06's at r²SCAN's lattice, with the valence edge raised as spin–orbit coupling raises r²SCAN's. The code is our DFT code, but for the channel's lattice and spin–orbit shift and the glass's ε∞, which are VASP's.", "check_against_measurements": {"summary": "This method failed its check, against internal photoemission from one group on 12 channels and photoemission from seven groups on silicon. Between channels, a change in the insulator's conduction edge over the channel's valence edge was 0.68 eV off (root mean square), where 0.5 was allowed and predicting no change gives 0.70. A change of insulator was 0.69 eV off for electrons, against 0.64, and 0.87 for holes, against 0.92. Without silica, both were about twice as far off as predicting no change. Against internal photoemission, the conduction edges of insulators other than silica lay 0.5 eV too low on silicon, on average, and 0.5 eV too high on germanium. Barriers for holes were 0.7 eV too high on average, and Al₂O₃'s and HfO₂'s on silicon 0.9 to 2.3 eV too high. Nine of the alloy channels weren't compared, SiGe among them. The channel's gap, which the barrier for electrons subtracts, is unchecked, as are the density, the permittivity and the bonds.", "properties": {}}, "known_limit": "Where our DFT code holds a lanthanide's 4f shell in the core, it uses pslibrary's PAW files with an added f projector. That projector was set by agreement with VASP, so a repeat in VASP isn't wholly independent.", "caveats": ["The potential feels no long-range field, and it sets where the ions near the interface end up, and so the interface's dipole. Melting eight pairs again in r²SCAN moved their mean barriers by up to 0.7 eV, and the standard errors leave that out.", "A stack has a gap if r²SCAN gives it over 0.3 eV at its one k-point. The others are averaged in, and the mean is unsound if they are the majority.", "The learned potential treated Nd as La. DFT has Nd with its 4f shell in the core, so the edges leave out any 4f levels.", "By our own rule, a cell is partly crystallised if its cations' strongest Bragg peak is over half a perfect crystal's. Glassy ones have 0.15 to 0.4 of it, and some lie between.", "The hybrid's gaps of these glasses can miss those of real films by about 2 eV either way. Silica's is 9.9 eV against a measured 8.9 (Afanas'ev and Stesmans, 2000)."], "this_stack": {"electron_barrier_ev": 0.959, "hole_barrier_ev": 2.337, "r2scan_gap_at_one_k_point_ev": 1.834}, "mean_of_all_stacks": {"electron_barrier_ev": 1.099, "hole_barrier_ev": 2.197, "percent_with_a_gap": 100.0}, "partly_crystallised": false, "strongest_bragg_peak_of_the_cations": 0.149, "mean_atom_of_the_channel_faces": {"bonds_to_insulator_anions": 2.062, "bonds_to_insulator_cations": 0.125, "bonds_along_the_face": 0.0, "share_with_under_four_bonds": 0.062}, "largest_force_left_ev_angstrom": 0.376, "quench_ps": 13.8, "structure_from_learned_potential": {"lattice_angstrom": [[11.355, 0.0, 0.0], [0.0, 11.355, 0.0], [0.0, 0.0, 32.11]], "sites_fractional": [["Ga", 0.0005, 0.0072, 0.4337], ["In", 0.274, 0.2931, 0.4436], ["Ga", 0.0091, 0.5197, 0.4327], ["In", 0.2399, 0.7346, 0.4444], ["Ga", 0.4681, 0.9806, 0.4384], ["In", 0.7906, 0.3064, 0.4496], ["Ga", 0.5205, 0.505, 0.4367], ["In", 0.7315, 0.7301, 0.4508], ["P", 0.1203, 0.3783, 0.3949], ["P", 0.3809, 0.1357, 0.4003], ["P", 0.115, 0.8711, 0.3984], ["P", 0.39, 0.6296, 0.3983], ["P", 0.6288, 0.3712, 0.3968], ["P", 0.8835, 0.1429, 0.4002], ["P", 0.6154, 0.8709, 0.4019], ["P", 0.8793, 0.6416, 0.3971], ["Ga", 0.0039, 0.2523, 0.3526], ["In", 0.2508, 0.0039, 0.3544], ["Ga", 0.9983, 0.7525, 0.3524], ["In", 0.2565, 0.5055, 0.3527], ["Ga", 0.5053, 0.2509, 0.3541], ["In", 0.7492, 0.0019, 0.3563], ["Ga", 0.503, 0.7528, 0.354], ["In", 0.7538, 0.5052, 0.3531], ["P", 0.1144, 0.125, 0.3094], ["P", 0.3856, 0.375, 0.3094], ["P", 0.1144, 0.625, 0.3094], ["P", 0.3856, 0.875, 0.3094], ["P", 0.6144, 0.125, 0.3094], ["P", 0.8856, 0.375, 0.3094], ["P", 0.6144, 0.625, 0.3094], ["P", 0.8856, 0.875, 0.3094], ["Ga", 0.0, 0.0, 0.2652], ["In", 0.25, 0.25, 0.2652], ["Ga", 0.0, 0.5, 0.2652], ["In", 0.25, 0.75, 0.2652], ["Ga", 0.5, 0.0, 0.2652], ["In", 0.75, 0.25, 0.2652], ["Ga", 0.5, 0.5, 0.2652], ["In", 0.75, 0.75, 0.2652], ["P", 0.1144, 0.375, 0.221], ["P", 0.3856, 0.125, 0.221], ["P", 0.1144, 0.875, 0.221], ["P", 0.3856, 0.625, 0.221], ["P", 0.6144, 0.375, 0.221], ["P", 0.8856, 0.125, 0.221], ["P", 0.6144, 0.875, 0.221], ["P", 0.8856, 0.625, 0.221], ["Ga", 0.0, 0.25, 0.1768], ["In", 0.25, 0.0, 0.1768], ["Ga", 0.0, 0.75, 0.1768], ["In", 0.25, 0.5, 0.1768], ["Ga", 0.5, 0.25, 0.1768], ["In", 0.75, 0.0, 0.1768], ["Ga", 0.5, 0.75, 0.1768], ["In", 0.75, 0.5, 0.1768], ["P", 0.1144, 0.125, 0.1326], ["P", 0.3856, 0.375, 0.1326], ["P", 0.1144, 0.625, 0.1326], ["P", 0.3856, 0.875, 0.1326], ["P", 0.6144, 0.125, 0.1326], ["P", 0.8856, 0.375, 0.1326], ["P", 0.6144, 0.625, 0.1326], ["P", 0.8856, 0.875, 0.1326], ["Ga", 0.0091, 0.9958, 0.0903], ["In", 0.2491, 0.2472, 0.0849], ["Ga", 0.9993, 0.4985, 0.0886], ["In", 0.253, 0.7486, 0.0877], ["Ga", 0.4996, 0.0018, 0.0891], ["In", 0.7474, 0.2505, 0.0874], ["Ga", 0.5, 0.5006, 0.0885], ["In", 0.7505, 0.7456, 0.0883], ["P", 0.1091, 0.3812, 0.0412], ["P", 0.3769, 0.1024, 0.0426], ["P", 0.1268, 0.8831, 0.0431], ["P", 0.3881, 0.6209, 0.0432], ["P", 0.6094, 0.3776, 0.0414], ["P", 0.8943, 0.1193, 0.048], ["P", 0.6198, 0.8808, 0.0446], ["P", 0.8794, 0.6129, 0.0427], ["Ga", 0.9961, 0.2438, 0.0009], ["In", 0.2767, 0.9576, 0.9839], ["Ga", 0.007, 0.7476, 0.0093], ["In", 0.2422, 0.5114, 0.9963], ["Ga", 0.4787, 0.2468, 0.0053], ["In", 0.7912, 0.9677, 0.0054], ["Ga", 0.5038, 0.755, 0.0036], ["In", 0.7664, 0.4685, 0.9937], ["Ti", 0.2034, 0.0129, 0.8263], ["Ti", 0.5843, 0.1572, 0.5266], ["O", 0.8473, 0.8917, 0.8723], ["Nd", 0.9299, 0.7136, 0.8269], ["Ti", 0.2213, 0.3043, 0.658], ["O", 0.781, 0.8433, 0.789], ["O", 0.6555, 0.0987, 0.7246], ["O", 0.3203, 0.09, 0.9386], ["O", 0.2007, 0.9754, 0.6492], ["Ti", 0.4494, 0.9178, 0.8022], ["O", 0.6937, 0.7106, 0.8515], ["O", 0.0779, 0.2854, 0.637], ["O", 0.3329, 0.3193, 0.9863], ["O", 0.833, 0.6565, 0.6754], ["O", 0.7149, 0.9523, 0.6277], ["Ti", 0.5644, 0.8865, 0.6123], ["Ti", 0.114, 0.6933, 0.7425], ["O", 0.3245, 0.8408, 0.5543], ["Ti", 0.3584, 0.4431, 0.8977], ["Ti", 0.2886, 0.1483, 0.751], ["Ti", 0.041, 0.1101, 0.5337], ["O", 0.5156, 0.0267, 0.491], ["O", 0.0226, 0.99, 0.7145], ["O", 0.5104, 0.8459, 0.756], ["O", 0.3967, 0.8277, 0.968], ["O", 0.0471, 0.5613, 0.7184], ["O", 0.5893, 0.1824, 0.9668], ["O", 0.7986, 0.9132, 0.7011], ["O", 0.319, 0.981, 0.7697], ["O", 0.8611, 0.4899, 0.5731], ["Nd", 0.6483, 0.6236, 0.5419], ["O", 0.2672, 0.4985, 0.5526], ["O", 0.5569, 0.2884, 0.7558], ["Ti", 0.7425, 0.199, 0.9477], ["Ti", 0.4664, 0.3799, 0.7991], ["O", 0.8588, 0.1467, 0.6695], ["O", 0.1896, 0.0763, 0.5434], ["Ti", 0.4446, 0.8842, 0.5192], ["Ti", 0.5347, 0.2103, 0.7061], ["O", 0.8085, 0.7456, 0.5086], ["Ti", 0.6986, 0.8725, 0.8511], ["O", 0.6267, 0.7827, 0.6661], ["O", 0.9021, 0.8401, 0.9756], ["O", 0.1557, 0.7773, 0.6922], ["Nd", 0.4942, 0.122, 0.8923], ["O", 0.0868, 0.6805, 0.5669], ["O", 0.265, 0.4546, 0.669], ["O", 0.2826, 0.5582, 0.9352], ["Ti", 0.8836, 0.4283, 0.7933], ["O", 0.108, 0.6522, 0.9778], ["O", 0.4986, 0.4712, 0.5508], ["Ti", 0.3724, 0.3964, 0.5246], ["O", 0.6357, 0.5769, 0.4675], ["O", 0.1462, 0.8613, 0.8274], ["O", 0.3983, 0.6426, 0.6594], ["O", 0.5304, 0.7313, 0.5961], ["Ti", 0.8954, 0.5211, 0.7093], ["O", 0.1635, 0.8658, 0.9369], ["O", 0.2232, 0.3272, 0.5029], ["Nd", 0.7769, 0.7207, 0.9298], ["O", 0.5413, 0.7698, 0.5102], ["O", 0.61, 0.8853, 0.8977], ["O", 0.3371, 0.2526, 0.787], ["Nd", 0.318, 0.0533, 0.5946], ["Ti", 0.8807, 0.9209, 0.7507], ["Nd", 0.3593, 0.8654, 0.7057], ["O", 0.6147, 0.1765, 0.6544], ["O", 0.7105, 0.2301, 0.8955], ["O", 0.6702, 0.2063, 0.5712], ["Nd", 0.4581, 0.7277, 0.9044], ["O", 0.119, 0.6014, 0.4666], ["Nd", 0.6814, 0.4385, 0.8691], ["O", 0.3819, 0.4696, 0.7521], ["O", 0.9935, 0.7918, 0.7576], ["O", 0.8173, 0.0577, 0.9478], ["O", 0.3551, 0.0218, 0.846], ["O", 0.4126, 0.7824, 0.8288], ["O", 0.497, 0.5233, 0.8962], ["O", 0.5634, 0.5756, 0.7054], ["Nd", 0.1715, 0.2992, 0.8349], ["O", 0.3567, 0.8765, 0.4652], ["O", 0.0077, 0.7188, 0.8997], ["O", 0.1154, 0.6346, 0.8026], ["Nd", 0.0024, 0.9793, 0.9148], ["Ti", 0.7284, 0.065, 0.6737], ["Nd", 0.9955, 0.1995, 0.7304], ["Ti", 0.2385, 0.729, 0.8201], ["O", 0.3329, 0.2445, 0.6225], ["O", 0.0992, 0.1707, 0.9642], ["O", 0.4047, 0.292, 0.9105], ["O", 0.4484, 0.2447, 0.5404], ["O", 0.4098, 0.4195, 0.4677], ["O", 0.9565, 0.0467, 0.5742], ["Ti", 0.2501, 0.2368, 0.9451], ["Ti", 0.0759, 0.9066, 0.6713], ["O", 0.8746, 0.5223, 0.8401], ["O", 0.2699, 0.7324, 0.7601], ["O", 0.9211, 0.4246, 0.4694], ["O", 0.7654, 0.5214, 0.9329], ["O", 0.6714, 0.2223, 0.4873], ["Ti", 0.803, 0.8054, 0.6529], ["Ti", 0.5598, 0.6463, 0.6523], ["O", 0.8266, 0.5758, 0.7604], ["O", 0.4436, 0.9301, 0.6428], ["O", 0.8784, 0.3747, 0.7327], ["O", 0.998, 0.2667, 0.5428], ["Nd", 0.8944, 0.254, 0.6048], ["Nd", 0.5353, 0.3274, 0.6075], ["Ti", 0.1487, 0.7072, 0.9237], ["O", 0.1495, 0.1212, 0.7846], ["O", 0.8728, 0.068, 0.7715], ["Nd", 0.6851, 0.1617, 0.7936], ["O", 0.9544, 0.8546, 0.6364], ["O", 0.8722, 0.4422, 0.6553], ["O", 0.8527, 0.3022, 0.975], ["Nd", 0.0661, 0.4674, 0.5293], ["O", 0.5375, 0.2778, 0.8371], ["O", 0.7767, 0.3293, 0.8127], ["Nd", 0.2795, 0.6713, 0.5901], ["Ti", 0.4059, 0.4905, 0.6994], ["O", 0.997, 0.0081, 0.4888], ["O", 0.7939, 0.7219, 0.5998], ["O", 0.3355, 0.4324, 0.8409], ["Nd", 0.6309, 0.6646, 0.7683], ["O", 0.6492, 0.5284, 0.6211], ["O", 0.5892, 0.9881, 0.8239], ["O", 0.5209, 0.9812, 0.5666], ["O", 0.2522, 0.6941, 0.8762], ["O", 0.1193, 0.0878, 0.8659], ["Nd", 0.9457, 0.8194, 0.5575], ["O", 0.6026, 0.6988, 0.9627], ["O", 0.0218, 0.3464, 0.7941], ["O", 0.4096, 0.1128, 0.7115], ["Ti", 0.8129, 0.554, 0.6208], ["O", 0.1998, 0.2254, 0.7102], ["O", 0.4814, 0.3559, 0.6803], ["O", 0.1917, 0.3417, 0.9069], ["O", 0.5708, 0.5012, 0.8068]]}, "structure_after_r2scan": {"lattice_angstrom": [[11.355, 0.0, 0.0], [0.0, 11.355, 0.0], [0.0, 0.0, 32.11]], "sites_fractional": [["Ga", 0.0082, 0.0168, 0.4291], ["In", 0.2668, 0.2891, 0.4446], ["Ga", 0.0099, 0.5194, 0.4358], ["In", 0.2369, 0.7337, 0.4466], ["Ga", 0.4667, 0.9783, 0.4422], ["In", 0.7934, 0.3073, 0.4505], ["Ga", 0.5168, 0.5018, 0.4389], ["In", 0.7264, 0.7226, 0.4542], ["P", 0.1172, 0.3785, 0.3955], ["P", 0.3816, 0.1344, 0.402], ["P", 0.1148, 0.8678, 0.3978], ["P", 0.3888, 0.6298, 0.4], ["P", 0.628, 0.3711, 0.3981], ["P", 0.8794, 0.1456, 0.3985], ["P", 0.6131, 0.8681, 0.4043], ["P", 0.8784, 0.6406, 0.3992], ["Ga", 0.0029, 0.253, 0.3522], ["In", 0.2523, 0.0036, 0.355], ["Ga", 0.9965, 0.7503, 0.3526], ["In", 0.2561, 0.5051, 0.3537], ["Ga", 0.505, 0.2504, 0.3549], ["In", 0.7459, 0.9991, 0.357], ["Ga", 0.5019, 0.7521, 0.355], ["In", 0.7532, 0.5046, 0.354], ["P", 0.1144, 0.125, 0.3094], ["P", 0.3856, 0.375, 0.3094], ["P", 0.1144, 0.625, 0.3094], ["P", 0.3856, 0.875, 0.3094], ["P", 0.6144, 0.125, 0.3094], ["P", 0.8856, 0.375, 0.3094], ["P", 0.6144, 0.625, 0.3094], ["P", 0.8856, 0.875, 0.3094], ["Ga", 0.0, 0.0, 0.2652], ["In", 0.25, 0.25, 0.2652], ["Ga", 0.0, 0.5, 0.2652], ["In", 0.25, 0.75, 0.2652], ["Ga", 0.5, 0.0, 0.2652], ["In", 0.75, 0.25, 0.2652], ["Ga", 0.5, 0.5, 0.2652], ["In", 0.75, 0.75, 0.2652], ["P", 0.1144, 0.375, 0.221], ["P", 0.3856, 0.125, 0.221], ["P", 0.1144, 0.875, 0.221], ["P", 0.3856, 0.625, 0.221], ["P", 0.6144, 0.375, 0.221], ["P", 0.8856, 0.125, 0.221], ["P", 0.6144, 0.875, 0.221], ["P", 0.8856, 0.625, 0.221], ["Ga", 0.0, 0.25, 0.1768], ["In", 0.25, 0.0, 0.1768], ["Ga", 0.0, 0.75, 0.1768], ["In", 0.25, 0.5, 0.1768], ["Ga", 0.5, 0.25, 0.1768], ["In", 0.75, 0.0, 0.1768], ["Ga", 0.5, 0.75, 0.1768], ["In", 0.75, 0.5, 0.1768], ["P", 0.1144, 0.125, 0.1326], ["P", 0.3856, 0.375, 0.1326], ["P", 0.1144, 0.625, 0.1326], ["P", 0.3856, 0.875, 0.1326], ["P", 0.6144, 0.125, 0.1326], ["P", 0.8856, 0.375, 0.1326], ["P", 0.6144, 0.625, 0.1326], ["P", 0.8856, 0.875, 0.1326], ["Ga", 0.0084, 0.9948, 0.0898], ["In", 0.2499, 0.2451, 0.0847], ["Ga", 0.999, 0.4977, 0.0885], ["In", 0.2535, 0.7477, 0.0861], ["Ga", 0.4998, 0.0004, 0.0886], ["In", 0.747, 0.2485, 0.0872], ["Ga", 0.4991, 0.5008, 0.0879], ["In", 0.7501, 0.745, 0.0876], ["P", 0.1053, 0.3759, 0.0419], ["P", 0.3734, 0.0972, 0.0422], ["P", 0.1204, 0.8791, 0.0418], ["P", 0.3897, 0.6191, 0.0409], ["P", 0.6045, 0.3716, 0.042], ["P", 0.8856, 0.1089, 0.0476], ["P", 0.6177, 0.8775, 0.0437], ["P", 0.8746, 0.6061, 0.0425], ["Ga", 0.9865, 0.2371, 0.003], ["In", 0.2727, 0.9512, 0.9827], ["Ga", 0.9991, 0.741, 0.0077], ["In", 0.24, 0.5033, 0.9966], ["Ga", 0.4768, 0.2401, 0.0039], ["In", 0.7869, 0.9554, 0.0013], ["Ga", 0.5069, 0.755, 0.9994], ["In", 0.7603, 0.4577, 0.9941], ["Ti", 0.185, 0.0163, 0.8269], ["Ti", 0.5807, 0.1626, 0.5258], ["O", 0.8337, 0.8742, 0.8735], ["Nd", 0.9203, 0.7179, 0.8268], ["Ti", 0.2082, 0.3032, 0.6569], ["O", 0.7659, 0.8322, 0.7912], ["O", 0.6471, 0.1025, 0.7232], ["O", 0.3234, 0.0899, 0.9384], ["O", 0.1986, 0.9599, 0.655], ["Ti", 0.4393, 0.9244, 0.7963], ["O", 0.6428, 0.7331, 0.8581], ["O", 0.0667, 0.2985, 0.6343], ["O", 0.3299, 0.3115, 0.9858], ["O", 0.8301, 0.6482, 0.6779], ["O", 0.7045, 0.9485, 0.6293], ["Ti", 0.5548, 0.8812, 0.6159], ["Ti", 0.0991, 0.682, 0.7468], ["O", 0.3128, 0.8266, 0.5566], ["Ti", 0.3616, 0.4446, 0.8981], ["Ti", 0.2767, 0.1467, 0.7471], ["Ti", 0.043, 0.102, 0.536], ["O", 0.5133, 0.0244, 0.4949], ["O", 0.0087, 0.9808, 0.7164], ["O", 0.4959, 0.8289, 0.756], ["O", 0.3929, 0.8231, 0.9658], ["O", 0.0352, 0.5493, 0.7231], ["O", 0.5927, 0.1688, 0.9697], ["O", 0.7857, 0.9066, 0.7029], ["O", 0.3116, 0.9801, 0.7631], ["O", 0.8583, 0.4724, 0.5809], ["Nd", 0.6342, 0.6229, 0.5458], ["O", 0.2595, 0.4864, 0.5562], ["O", 0.5562, 0.298, 0.7538], ["Ti", 0.7387, 0.1877, 0.9465], ["Ti", 0.4533, 0.3793, 0.7975], ["O", 0.856, 0.1429, 0.6695], ["O", 0.1883, 0.0769, 0.553], ["Ti", 0.4323, 0.88, 0.5231], ["Ti", 0.5321, 0.2211, 0.7043], ["O", 0.7979, 0.7323, 0.5128], ["Ti", 0.68, 0.8864, 0.8519], ["O", 0.6232, 0.7734, 0.6673], ["O", 0.8915, 0.823, 0.9719], ["O", 0.1398, 0.7659, 0.6959], ["Nd", 0.4865, 0.1274, 0.8887], ["O", 0.0773, 0.655, 0.5706], ["O", 0.2555, 0.4511, 0.6696], ["O", 0.2626, 0.5422, 0.9347], ["Ti", 0.8679, 0.4326, 0.8025], ["O", 0.1044, 0.6471, 0.9783], ["O", 0.4892, 0.4729, 0.5521], ["Ti", 0.3652, 0.3933, 0.5252], ["O", 0.6282, 0.5725, 0.4716], ["O", 0.1313, 0.8608, 0.8304], ["O", 0.3823, 0.6468, 0.6625], ["O", 0.5179, 0.7246, 0.5994], ["Ti", 0.8834, 0.5048, 0.7151], ["O", 0.1574, 0.8593, 0.9376], ["O", 0.2152, 0.3252, 0.5039], ["Nd", 0.7786, 0.6939, 0.9225], ["O", 0.5326, 0.7687, 0.514], ["O", 0.5867, 0.9351, 0.894], ["O", 0.3246, 0.2548, 0.782], ["Nd", 0.3146, 0.0446, 0.603], ["Ti", 0.8645, 0.9141, 0.7523], ["Nd", 0.34, 0.8379, 0.7055], ["O", 0.6153, 0.1847, 0.6527], ["O", 0.6948, 0.217, 0.8953], ["O", 0.6637, 0.2099, 0.5711], ["Nd", 0.4596, 0.7472, 0.8995], ["O", 0.1181, 0.6003, 0.4695], ["Nd", 0.6467, 0.4206, 0.8726], ["O", 0.3705, 0.469, 0.7524], ["O", 0.9783, 0.7858, 0.7597], ["O", 0.8232, 0.0502, 0.9458], ["O", 0.3352, 0.0473, 0.8422], ["O", 0.3899, 0.8069, 0.8301], ["O", 0.484, 0.5478, 0.8935], ["O", 0.5493, 0.5799, 0.7079], ["Nd", 0.1729, 0.2912, 0.8336], ["O", 0.3518, 0.8765, 0.4678], ["O", 0.004, 0.7149, 0.8991], ["O", 0.0998, 0.6361, 0.8064], ["Nd", 0.9912, 0.9544, 0.9119], ["Ti", 0.7194, 0.0671, 0.6726], ["Nd", 0.9813, 0.1842, 0.7309], ["Ti", 0.2271, 0.7319, 0.8227], ["O", 0.3254, 0.239, 0.624], ["O", 0.0935, 0.1657, 0.9676], ["O", 0.4528, 0.3215, 0.9123], ["O", 0.4435, 0.2467, 0.5407], ["O", 0.4024, 0.4167, 0.4682], ["O", 0.953, 0.0001, 0.5634], ["Ti", 0.2381, 0.2229, 0.9485], ["Ti", 0.0658, 0.8957, 0.6741], ["O", 0.8289, 0.5454, 0.8451], ["O", 0.2561, 0.7235, 0.7631], ["O", 0.924, 0.4233, 0.4726], ["O", 0.7449, 0.5009, 0.9329], ["O", 0.6672, 0.2276, 0.4869], ["Ti", 0.7942, 0.7955, 0.6559], ["Ti", 0.5486, 0.6416, 0.6535], ["O", 0.8123, 0.5695, 0.7628], ["O", 0.4416, 0.9242, 0.6498], ["O", 0.8763, 0.3622, 0.7425], ["O", 0.9877, 0.2552, 0.5486], ["Nd", 0.8792, 0.2676, 0.608], ["Nd", 0.5223, 0.3254, 0.6064], ["Ti", 0.146, 0.6993, 0.9241], ["O", 0.1356, 0.1236, 0.7847], ["O", 0.8576, 0.0623, 0.7732], ["Nd", 0.6752, 0.1708, 0.7912], ["O", 0.9449, 0.8465, 0.6385], ["O", 0.8451, 0.4276, 0.6624], ["O", 0.8462, 0.2935, 0.9753], ["Nd", 0.0627, 0.4526, 0.5335], ["O", 0.5255, 0.2665, 0.8334], ["O", 0.7675, 0.3266, 0.821], ["Nd", 0.2682, 0.6576, 0.5919], ["Ti", 0.3944, 0.4913, 0.6997], ["O", 0.0339, 0.0485, 0.4812], ["O", 0.7808, 0.7095, 0.6027], ["O", 0.3345, 0.4225, 0.8406], ["Nd", 0.6218, 0.6585, 0.7708], ["O", 0.6364, 0.5214, 0.6226], ["O", 0.5795, 0.9968, 0.8167], ["O", 0.499, 0.9736, 0.5717], ["O", 0.2536, 0.692, 0.8779], ["O", 0.0986, 0.0816, 0.8672], ["Nd", 0.9342, 0.7965, 0.5622], ["O", 0.6093, 0.7177, 0.9569], ["O", 0.0112, 0.3714, 0.81], ["O", 0.4008, 0.1349, 0.7089], ["Ti", 0.8006, 0.5449, 0.6259], ["O", 0.1761, 0.2177, 0.7076], ["O", 0.479, 0.366, 0.6776], ["O", 0.2138, 0.3136, 0.904], ["O", 0.5591, 0.4975, 0.8085]]}, "definitions": "The barrier for holes is the channel's valence edge less the insulator's, and that for electrons is the insulator's conduction edge less the channel's. By our own rule, the glass's valence edge passes over one filled level for every 20 anions, which in oxides usually puts it 0.2 to 0.7 eV under the highest, and with nitrogen can put it further. Its conduction edge passes over up to as many empty levels that are spread over fewer than ten atoms.", "run_times": ["r²SCAN and HSE06 on the channel's crystal in our DFT code (8 atoms): 85 s on 16 vCPUs (Intel Xeon).", "melt, quench and vibrations of the glass with PET-MAD, 6 runs (98 atoms): 1,600 to 2,170 s each on 4 vCPUs (AMD EPYC).", "r²SCAN relaxation of the glass in our DFT code, 6 runs (98 atoms): 562 to 1,121 s each on 16 vCPUs (Intel Xeon).", "levels of the glass in our DFT code, once with HSE06 and twice with dielectric-dependent PBE0, 6 runs (98 atoms): 408 to 662 s each on 16 vCPUs (Intel Xeon).", "melt and quench of the insulator on the channel with PET-MAD, 10 runs (226 atoms): 522 to 1,366 s each on 16 vCPUs (AMD EPYC, Intel Xeon).", "r²SCAN relaxation of the stack in our DFT code, 10 runs (226 atoms): 330 to 969 s each on 16 vCPUs (AMD EPYC, Intel Xeon)."]}